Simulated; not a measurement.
{"formula": "Ba8Ga10O5(BO3)12", "space_group": "P-1", "property": "spin–orbit splittings at the band edges", "method": {"name": "r²SCAN with spin–orbit coupling", "program": "dft", "known_error": "In our tests on 11 semiconductors with no atom heavier than tellurium, r²SCAN's split-off energies were typically 5% under the measured ones (in Carrier and Wei, arXiv:cond-mat/0403409), while its gaps are usually too narrow, and its spin splittings have had only one test against measurement (Sakano et al., arXiv:1205.3005)."}, "notes": ["The bands, and so the gap, were made self-consistent with spin–orbit coupling, with no atom moved.", "The crystal has an inversion, which with time reversal keeps every level twofold, so no band's spins are split.", "Coordinates of k are in the reciprocal axes of the conventional cell.", "The remaining notes are on the crystal's structure and ground state.", "The gap in r²SCAN is typically 20 to 30% too narrow, by our tests."], "values": {"r²SCAN_gap_without_the_coupling_eV": 4.34, "r²SCAN_gap_with_the_coupling_eV": 4.34, "valence_top_at": "zone-boundary point k = (0.5, 0.5, 0)", "conduction_bottom_at": "Γ", "valence_spin_splitting_meV": 0, "valence_spin_splitting_coefficient_α_eV_Å": 0, "conduction_spin_splitting_meV": 0, "conduction_spin_splitting_coefficient_α_eV_Å": 0}, "structure": {"cell": {"a": 9.346, "b": 9.89, "c": 11.21, "alpha": 76.39, "beta": 73.41, "gamma": 77.91}, "sites": [["Ba", "2i", 0.2746, 0.4569, 0.8537], ["Ba", "2i", 0.2942, 0.0748, 0.4475], ["Ba", "2i", 0.2963, 0.557, 0.4406], ["Ba", "2i", 0.301, 0.9243, 0.8475], ["Ga", "2i", 0.0494, 0.1652, 0.0102], ["Ga", "2i", 0.0791, 0.2884, 0.7049], ["Ga", "2i", 0.0828, 0.7845, 0.6982], ["Ga", "2i", 0.373, 0.8658, 0.2046], ["Ga", "2i", 0.3955, 0.3678, 0.1858], ["B", "2i", 0.0627, 0.9284, 0.3346], ["B", "2i", 0.0673, 0.4298, 0.3396], ["B", "2i", 0.3198, 0.1519, 0.0939], ["B", "2i", 0.3835, 0.6593, 0.0615], ["B", "2i", 0.4004, 0.2142, 0.6541], ["B", "2i", 0.4023, 0.7167, 0.6439], ["O", "1a", 0, 0, 0], ["O", "2i", 0.0458, 0.5656, 0.3617], ["O", "2i", 0.0517, 0.0643, 0.3509], ["O", "2i", 0.0609, 0.6211, 0.6593], ["O", "2i", 0.0631, 0.1179, 0.672], ["O", "2i", 0.0681, 0.2977, 0.8661], ["O", "2i", 0.0856, 0.7533, 0.8641], ["O", "2i", 0.199, 0.8418, 0.3327], ["O", "2i", 0.2075, 0.3523, 0.3274], ["O", "2i", 0.2472, 0.1057, 0.0247], ["O", "2i", 0.2791, 0.312, 0.6223], ["O", "2i", 0.2799, 0.8196, 0.6206], ["O", "2i", 0.3169, 0.2931, 0.0843], ["O", "2i", 0.3685, 0.8001, 0.0683], ["O", "2i", 0.3824, 0.5609, 0.1714], ["O", "2i", 0.3978, 0.0529, 0.173], ["O", "2i", 0.3993, 0.6303, 0.9448], ["O", "2i", 0.4186, 0.5854, 0.6234], ["O", "2i", 0.4367, 0.0868, 0.6222], ["O", "2i", 0.4774, 0.2544, 0.7272], ["O", "2i", 0.4995, 0.2446, 0.3017]], "relaxed_in": "r²SCAN", "starting_structure": "a guess, made by putting other elements into another crystal's structure, and relaxing or resizing it with learned potentials"}, "ground_state": {"method": "r²SCAN", "program": "dft", "energy_above_hull_meV_per_atom": 0, "magnetic_order": "none"}, "notes_on_the_results": {"notes": ["Without the coupling, neither edge is a threefold level that lies clear of the other bands, so no split-off energy is given."]}, "run_times": {"this_property": ["r²SCAN+SOC single point with band energies (71 atoms, 12 k-points, with a search for the band edges over many further k-points): 2.9 min on 16 vCPUs (Intel Xeon)."]}}